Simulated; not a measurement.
{"formula": "C2H6O2N4", "space_group": "P2_1/c", "property": "band gap", "method": {"name": "HSE06, without phonons or spin–orbit coupling, but for the values that name the coupling", "program": "dft", "known_error": "In our tests on crystals of molecules or rare-gas atoms, HSE06's gap was 2 to 4.6 eV narrower than our G₀W₀'s and 3.8 narrower than one measured band gap, though 0.3 above one edge of absorption."}, "notes": ["Coordinates of k are in the reciprocal axes of the conventional cell."], "structure": {"cell": {"a": 3.509, "b": 14.182, "c": 5.042, "beta": 119.46}, "sites": [["C", "4e", 0.0946, 0.0485, 0.0063], ["H", "4e", 0.1569, 0.0648, 0.4301], ["H", "4e", 0.3125, 0.2128, 0.1107], ["H", "4e", 0.3169, 0.6857, 0.0357], ["O", "4e", 0.1328, 0.082, 0.7927], ["N", "4e", 0.2106, 0.0932, 0.2657], ["N", "4e", 0.3549, 0.1868, 0.313]], "relaxed_in": "r²SCAN+rVV10", "starting_structure": "a measured one from the Crystallography Open Database"}, "values": {"band_gap_eV": 4.19, "gap_type": "indirect", "valence_top_at": "zone-boundary point k = (0.5, 0, 0)", "conduction_bottom_at": "Γ", "least_direct_gap_eV": 4.22, "least_direct_gap_at": "Γ", "band_gap_with_spin_orbit_eV": 4.19}, "ground_state": {"method": "r²SCAN+rVV10", "program": "dft", "energy_above_hull_meV_per_atom": 222, "band_gap_eV": 3.09, "magnetic_order": "none"}, "notes_on_the_results": {"notes": ["Spin–orbit coupling doesn't change the gap in r²SCAN on this structure, and so is taken not to change HSE06's.", "The remaining notes are on the crystal's structure and ground state.", "Its volume ends 7% smaller than in the measured structure from which it began. The calculation leaves out thermal and zero-point expansion."]}, "run_times": {"this_property": ["HSE06 single point with band energies (28 atoms, 24 k-points, bands at 4 k-points): 16 s on 16 vCPUs (AMD EPYC).", "r²SCAN single point (28 atoms, 40 k-points): 8 s on 4 vCPUs (AMD EPYC).", "r²SCAN single point (28 atoms, 192 k-points): 8 s on 16 vCPUs (AMD EPYC).", "r²SCAN single point with band energies (28 atoms, 40 k-points, bands at 109 k-points): 9 s on 16 vCPUs (AMD EPYC).", "r²SCAN single point with band energies (28 atoms, 40 k-points, bands at 10 k-points): 9 s on 4 vCPUs (AMD EPYC).", "r²SCAN+SOC single point with band energies (28 atoms, 40 k-points, with a search for the band edges over many further k-points): 10 s on 16 vCPUs (AMD EPYC).", "Together these used 13 vCPU-minutes.", "Of these, the runs added for a study of the band edges with spin–orbit coupling (methods run: r²SCAN, r²SCAN+SOC) used 8.3 vCPU-minutes.", "A calculation may also rest on runs that weren't added for it."]}}